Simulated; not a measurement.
{"formula": "Ta2Nb3B6", "space_group": "Cmmm", "property": "relaxed structure and formation energy", "method": {"name": "r²SCAN", "program": "dft", "known_error": "On alloys and other crystals with few anions or none in our tests, it missed measured formation enthalpies by 0.05 eV per atom and volumes by 1.5% on average. Its competing phases and elements may have used any of our builds. Put on one zero, their energies agreed within 0.13 meV per atom in nine of ten, but about one magnetic run in fifty ended in another state."}, "notes": ["A learned potential took the relaxation's first steps, and DFT finished it. No distortion of lower symmetry was looked for, except any that an order of spins or orbitals brings, so the crystal may be unstable against one.", "The values with spin–orbit coupling rest on a further run, with no atom moved. All the others leave it out.", "The hull is built from a list of measured and predicted phases of these elements, in the same method. Most of those were relaxed by a learned potential and then loosely by DFT, which in a few left the potential's cell as it was.", "In our tests the cohesive energies of 22 transition metals missed by 0.4 eV per atom on average, and a compound carries its elements' errors in proportion.", "The states at the Fermi level are averaged over about 0.1 eV.", "A label such as Nb1 counts that element's sites, in the structure's order.", "The formation energy is relative to bcc Ta, bcc Nb and α-rhombohedral B."], "structure": {"cell": {"a": 3.148, "b": 22.737, "c": 3.301}, "sites": [["Ta", "4i", 0, 0.3857, 0], ["Nb", "2a", 0, 0, 0], ["Nb", "4j", 0, 0.1943, 0.5], ["B", "4i", 0, 0.2729, 0], ["B", "4j", 0, 0.0823, 0.5], ["B", "4j", 0, 0.4602, 0.5]], "relaxed_in": "r²SCAN", "before_relaxation": {"source": "a calculated one from the Open Quantum Materials Database", "space_group": "Cmmm", "cell": {"a": 3.161, "b": 22.813, "c": 3.313}, "sites": [["Ta", "4i", 0, 0.3856, 0], ["Nb", "2a", 0, 0, 0], ["Nb", "4j", 0, 0.1943, 0.5], ["B", "4i", 0, 0.2731, 0], ["B", "4j", 0, 0.0823, 0.5], ["B", "4j", 0, 0.4603, 0.5]]}}, "values": {"formation_energy_eV_per_atom": -0.849, "energy_above_hull_meV_per_atom": 5, "cohesive_energy_eV_per_atom": 7.43, "band_gap_eV": 0.0, "states_at_fermi_level_per_eV_per_atom": 0.26, "unenhanced_sommerfeld_coefficient_mJ_per_K2_per_mol_of_atoms": 0.6, "density_g_per_cm3": 9.92, "volume_Å3_per_atom": 10.74, "magnetic_order": "none", "formation_energy_with_spin_orbit_eV_per_atom": -0.849, "band_gap_with_spin_orbit_eV": 0.0, "states_at_fermi_level_with_spin_orbit_per_eV_per_atom": 0.26, "dimensions_of_bonding": 3, "is_polar": false, "nearest_neighbours_Å": {"B–B": 1.81, "Ta–B": 2.37, "Nb–B": 2.4}, "neighbours": {"Ta": "7 B (2 at 2.37, 4 at 2.39 and 1 at 2.57 Å), 6 Nb (4 at 2.92 and 2 at 3.04 Å) and 4 Ta (2 at 3.15 and 2 at 3.30 Å)", "Nb1": "12 B (8 at 2.45 and 4 at 2.50 Å), 4 Ta at 3.04 Å and 4 Nb (2 at 3.15 and 2 at 3.30 Å)", "Nb2": "7 B (4 at 2.40, 2 at 2.43 and 1 at 2.54 Å), 4 Ta at 2.92 Å and 6 Nb (2 at 2.98, 2 at 3.15 and 2 at 3.30 Å)", "B1": "2 B at 1.89 Å (113° apart), 6 Nb (4 at 2.40 and 2 at 2.43 Å) and 1 Ta at 2.57 Å", "B2": "2 B at 1.85 Å (117° apart), 4 Ta at 2.39 Å and 3 Nb (2 at 2.50 and 1 at 2.54 Å)", "B3": "3 B (1 at 1.81 and 2 at 1.85 Å), 2 Ta at 2.37 Å and 4 Nb at 2.45 Å"}, "lowest_mixture_of_other_formulas": [{"formula": "Nb3B4", "space_group": "Immm", "share_of_atoms": 0.636, "formation_energy_eV_per_atom": -0.837, "structure_is_from": "the Materials Project"}, {"formula": "TaB", "space_group": "Cmcm", "share_of_atoms": 0.364, "formation_energy_eV_per_atom": -0.884, "structure_is_from": "the Materials Project"}], "energy_above_that_mixture_meV_per_atom": 5}, "notes_on_the_results": {"notes": ["Another structure of this formula, one from OQMD in space group Cmmm too, lies 3 meV per atom below the crystal, which counts as a tie, and has nearly the same volume.", "No lower state came from starting with parallel spins."]}, "run_times": {"relaxation_and_ground_state": ["The learned potential PET-MAD, first guess at the structure, which DFT may not use (11 atoms): 16 s on 4 vCPUs (AMD EPYC).", "r²SCAN single point, 2 runs (11 atoms): 10 s (432 k-points, light settings) and 16 s (100 k-points, spin-polarised) on 4 vCPUs.", "r²SCAN single point, 3 runs (11 atoms): from 6 s (432 k-points, spin-polarised, light settings) to 8 s (880 k-points) on 16 vCPUs (AMD EPYC), summing to 20 s.", "r²SCAN relaxation, 2 runs (11 atoms): 9 s (880 k-points, 3 steps) and 10 s (495 k-points, 6 steps) on 16 vCPUs (AMD EPYC).", "r²SCAN single point with band energies (11 atoms, 560 k-points, bands at 429 k-points): 7 s on 16 vCPUs (AMD EPYC).", "r²SCAN single point with density of states (11 atoms, 243 k-points, 1,944-point k-mesh for the density of states): 8 s on 16 vCPUs (AMD EPYC).", "r²SCAN+SOC single point with density of states (11 atoms, 243 k-points, 1,944-point k-mesh for the density of states): 28 s on 16 vCPUs (AMD EPYC).", "Together these used 25 vCPU-minutes."]}}